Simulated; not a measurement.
{"formula": "Na2TlAlF6", "space_group": "R3", "property": "band gap", "method": {"name": "HSE06, without phonons or spin–orbit coupling, but for the values that name the coupling", "program": "dft", "known_error": "In our tests on ten halides of Tl or Pb, HSE06 without spin–orbit coupling missed the measured gap by 0.3 eV on average, either way."}, "notes": ["HSE06's band edges were sought on its k-mesh, at points where the ground state's bands lie at or near their edges, and where its own levels pointed to a narrower gap. So a place that symmetry doesn't fix is usually taken from those bands, and is only rough.", "The change that spin–orbit coupling makes to the gap is from HSE06 made self-consistent with it.", "In our tests on five halides of Tl or Pb, HSE06's gap with the coupling was 0.4 to 1.0 eV narrower than the measured one.", "Coordinates of k are in the reciprocal axes of the conventional cell."], "values": {"band_gap_eV": 6.09, "gap_type": "indirect", "valence_top_at": "near k = (0.27, 0.43, 0.56)", "conduction_bottom_at": "zone-boundary point k = (0, 0, 1.5)", "least_direct_gap_eV": 6.24, "least_direct_gap_at": "zone-boundary point k = (0, 0, 1.5)", "band_gap_with_spin_orbit_eV": 5.87, "least_direct_gap_with_spin_orbit_eV": 6.02}, "structure": {"cell": {"a": 5.646, "c": 15.588}, "sites": [["Na", "3a", 0, 0, 0], ["Na", "3a", 0, 0, 0.4713], ["Tl", "3a", 0, 0, 0.2081], ["Al", "3a", 0, 0, 0.6708], ["F", "9b", 0.0627, 0.7818, 0.5976], ["F", "9b", 0.0812, 0.3802, 0.3987]], "relaxed_in": "r²SCAN", "starting_structure": "a calculated one from the Alexandria database"}, "ground_state": {"method": "r²SCAN", "program": "dft", "energy_above_hull_meV_per_atom": 64, "band_gap_eV": 5.31, "band_gap_with_spin_orbit_eV": 5.07, "magnetic_order": "none"}, "run_times": {"this_property": ["HSE06 single point with band energies, 2 runs (10 atoms): 10 s (3×3×3 k-mesh, bands at 4 k-points) and 33 s (50 k-points, bands at 3 k-points) on 16 vCPUs (Intel Xeon).", "HSE06+SOC single point with band energies (10 atoms, 3×3×3 k-mesh, bands at 4 k-points): 70 s on 16 vCPUs (Intel Xeon).", "Together these used 30 vCPU-minutes."]}}